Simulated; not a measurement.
{"formula": "MgAgGa2", "space_group": "C2/c", "property": "electric field gradients and quadrupole couplings", "method": {"name": "r²SCAN", "program": "dft", "known_error": "In our tests on 74 crystals, 83 quadrupole couplings of various elements lay typically 10% from the measured ones, and within 25% four times in five, though small ones can be far off."}, "notes": ["The gradients are for atoms at rest. Vzz is the tensor's principal value of largest size. A coupling is the size of eQVzz/h, for the isotope's tabulated quadrupole moment Q (Stone, IAEA, INDC(NDS)-0833, 2021)."], "caution": "Some of these results are doubtful; see the notes after them.", "structure": {"cell": {"a": 5.087, "b": 12.406, "c": 5.475, "beta": 119.43}, "sites": [["Mg", "4e", 0, 0.1332, 0.25], ["Ag", "4e", 0, 0.7387, 0.25], ["Ga", "8f", 0.179, 0.4216, 0.1295]], "relaxed_in": "r²SCAN", "starting_structure": "a calculated one from the Alexandria database"}, "values": {"sites": {"Mg": {"Vzz_1e21_V_per_m2": -0.55, "asymmetry": 0.12, "isotope": "25Mg", "quadrupole_coupling_size_MHz": 2.66, "highest_NQR_line_MHz": 0.796}, "Ag": {"Vzz_1e21_V_per_m2": -7.07, "asymmetry": 0.85}, "Ga": {"Vzz_1e21_V_per_m2": 4.7, "asymmetry": 0.94, "Vzz_axis": "at 76° to its shortest bond (to Ga)", "isotope": "69Ga", "quadrupole_coupling_size_MHz": 19.5, "highest_NQR_line_MHz": 11.1}}}, "ground_state": {"method": "r²SCAN", "program": "dft", "energy_above_hull_meV_per_atom": 93, "magnetic_order": "none"}, "notes_on_the_results": {"notes": ["By Löwdin's projections, Ga's p orbital along the axis of Vzz holds 0.72 electrons, and the two across it 0.88 each on average. These counts move charge from anions to cations, so they compare only between sites with like neighbours, and to about 0.03 electron. In our tests an imbalance of under 0.2 electron followed the gradient poorly.", "At Mg and Ag, a coarser mesh of k-points may change the gradient by up to a quarter, or by 0.04 × 10²¹ V/m² where it is small.", "Where the asymmetry is near 1, Vzz's sign and axis say little.", "The remaining notes are on the crystal's structure and ground state.", "Another structure of this formula, one from Alexandria in space group Fmmm, lies 35 meV per atom below the crystal."]}, "run_times": {"this_property": ["r²SCAN single point with electric field gradients, 2 runs (8 atoms): 22 s (1,620 k-points) and 46 s (3,240 k-points) on 16 vCPUs (Intel Xeon).", "r²SCAN single point (8 atoms, 675 k-points): 7 s on 16 vCPUs (AMD EPYC).", "Together these used 20 vCPU-minutes."]}}